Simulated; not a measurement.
{"formula": "C12H14N4", "space_group": "P-1", "property": "dielectric response", "method": {"name": "r²SCAN perturbation theory for the field, and r²SCAN+rVV10 finite displacements for the vibrations, at 0 K", "program": "dft"}, "notes": ["Harmonic stretches of bonds to H lie several per cent above the real ones.", "Any group that turns in the real crystal, and would add to the static permittivity, is held here in one orientation.", "The indices and the reflectance, at normal incidence, hold well below the gap and above the vibrations, and the polarisability is by Clausius and Mossotti's relation. A single permittivity is a mean over directions, and the single index and the reflectance follow from the mean electronic permittivity. The principal indices are listed lowest first, and the birefringence is their spread.", "Tensors have x along a and y in the plane of a and b, and a Born tensor is that of the atom at its site's listed position, with a row for each direction of the field. An element's sites are numbered in the structure's order.", "The listed frequencies are harmonic, at Γ and transverse, with each degenerate set given once. Stability away from Γ wasn't calculated.", "The remaining notes are on the crystal's structure and ground state.", "In a crystal of molecules, the gap in r²SCAN+rVV10 was typically 35 to 45% narrower than by G₀W₀ in our tests."], "values": {"static_permittivity": 3.7, "electronic_permittivity": 3.23, "ionic_permittivity": 0.47, "refractive_index": 1.8, "principal_refractive_indices": [1.55, 1.818, 1.996], "birefringence": 0.447, "reflectance_below_the_gap": 0.081, "electronic_polarisability_Å3_per_formula_unit": 24.0, "static_permittivity_tensor": [[3.39, 0.36, 0.61], [0.36, 4.07, -0.11], [0.61, -0.11, 3.63]], "electronic_permittivity_tensor": [[3.11, 0.35, 0.71], [0.35, 3.3, -0.01], [0.71, -0.01, 3.29]], "born_charges_e": [{"site": "C1", "mean": -0.08, "tensor": [[-0.14, 0.06, 0], [-0.08, -0.09, -0.2], [0.06, -0.03, -0.01]]}, {"site": "C2", "mean": -0.09, "tensor": [[-0.1, 0.07, 0.01], [0.17, 0.01, 0.08], [-0.04, -0.04, -0.17]]}, {"site": "C3", "mean": -0.07, "tensor": [[-0.14, 0.07, -0.12], [0.03, 0.06, 0], [-0.19, 0, -0.13]]}, {"site": "C4", "mean": 0.33, "tensor": [[0.36, -0.01, 0.14], [0.01, 0.15, 0.09], [0.02, 0.05, 0.47]]}, {"site": "C5", "mean": 0.29, "tensor": [[0.43, 0.05, 0.21], [0, -0.08, 0], [0.08, 0.14, 0.52]]}, {"site": "C6", "mean": 1.22, "tensor": [[0.85, 0.04, 0.59], [0.23, 1.75, -0.37], [0.7, -0.37, 1.06]]}, {"site": "H1", "mean": 0.11, "tensor": [[0.18, 0, -0.05], [0, 0.11, 0.12], [-0.03, 0.1, 0.04]]}, {"site": "H2", "mean": -0.03, "tensor": [[-0.18, -0.05, 0.02], [-0.19, 0.04, 0], [-0.06, 0.06, 0.05]]}, {"site": "H3", "mean": 0.0, "tensor": [[-0.12, 0.11, 0.02], [0.14, 0.04, -0.05], [-0.05, -0.04, 0.06]]}, {"site": "H4", "mean": -0.04, "tensor": [[0.05, 0.02, -0.07], [0.04, -0.02, -0.18], [0.05, -0.12, -0.16]]}, {"site": "H5", "mean": 0.01, "tensor": [[0.05, 0.03, -0.07], [-0.01, 0.15, 0.05], [0.02, 0.01, -0.16]]}, {"site": "H6", "mean": 0.11, "tensor": [[0.12, -0.08, -0.05], [-0.1, 0.08, -0.02], [-0.01, -0.01, 0.13]]}, {"site": "H7", "mean": 0.64, "tensor": [[0.28, 0.02, -0.12], [0.04, 1.37, 0.06], [-0.16, 0.04, 0.27]]}, {"site": "N1", "mean": -1.17, "tensor": [[-0.87, -0.22, -0.29], [-0.23, -1.77, -0.22], [-0.25, -0.06, -0.89]]}, {"site": "N2", "mean": -1.23, "tensor": [[-0.79, -0.1, -0.23], [-0.03, -1.82, 0.63], [-0.14, 0.25, -1.08]]}], "infrared_active_frequencies_cm-1": [119, 136, 148, 233, 262, 410, 455, 473, 513, 690, 714, 799, 853, 874, 918, 974, 992, 1009, 1029, 1054, 1104, 1126, 1150, 1218, 1260, 1295, 1328, 1356, 1377, 1426, 1482, 1499, 1519, 1552, 1620, 2993, 3019, 3022, 3064, 3176, 3212, 3220], "permittivity_that_each_adds": [0.02, 0.01, 0.08, 0.03, 0.05, 0.03, 0.0, 0.0, 0.0, 0.04, 0.03, 0.04, 0.0, 0.01, 0.0, 0.0, 0.01, 0.0, 0.0, 0.0, 0.0, 0.0, 0.01, 0.0, 0.0, 0.01, 0.01, 0.0, 0.01, 0.0, 0.0, 0.01, 0.0, 0.01, 0.01, 0.0, 0.0, 0.0, 0.0, 0.0, 0.0, 0.02], "other_optical_frequencies_cm-1": [73, 90, 140, 197, 209, 216, 233, 258, 362, 480, 648, 684, 713, 741, 775, 810, 847, 877, 930, 973, 987, 999, 1052, 1104, 1140, 1184, 1206, 1262, 1298, 1311, 1332, 1379, 1485, 1513, 1539, 1586, 1628, 1646, 2994, 3022, 3027, 3061, 3177, 3219, 3221], "highest_polar_longitudinal_frequency_cm-1": 3256}, "structure": {"cell": {"a": 4.797, "b": 5.087, "c": 10.033, "alpha": 105.15, "beta": 93.02, "gamma": 93.26}, "sites": [["C", "2i", 0.0292, 0.3601, 0.1009], ["C", "2i", 0.1778, 0.7276, 0.0054], ["C", "2i", 0.2093, 0.5899, 0.108], ["C", "2i", 0.2409, 0.0542, 0.6313], ["C", "2i", 0.259, 0.34, 0.6035], ["C", "2i", 0.4281, 0.6873, 0.2211], ["H", "2i", 0.0485, 0.249, 0.1791], ["H", "2i", 0.0314, -0.0034, 0.6575], ["H", "2i", 0.0696, 0.4466, 0.6299], ["H", "2i", 0.2908, 0.8945, 0.5407], ["H", "2i", 0.2947, 0.3329, 0.496], ["H", "2i", 0.3172, 0.9041, 0.0089], ["H", "2i", 0.4929, 0.3144, 0.2647], ["N", "2i", 0.4457, 0.07, 0.748], ["N", "2i", 0.5003, 0.5228, 0.3036]], "relaxed_in": "r²SCAN+rVV10", "starting_structure": "a measured one from the Crystallography Open Database"}, "ground_state": {"method": "r²SCAN+rVV10", "program": "dft", "energy_above_hull_meV_per_atom": 167, "magnetic_order": "none"}, "notes_on_the_results": {"notes": ["Of the 0.47 that the ions add to the mean permittivity, 0.08 comes from the vibration at 148 cm⁻¹ (kinetic energy 56% N, 31% C and 13% H), 0.05 from that at 262 cm⁻¹ (46% C, 34% N and 20% H) and 0.04 from that at 799 cm⁻¹ (58% H, 26% C and 17% N). The polar vibrations' mean frequency, weighted by what each adds and taken over inverse squares, is 274 cm⁻¹. That leaves out those under 136 cm⁻¹, which together add only 0.02.", "The lowest optical vibration's kinetic energy is 57% C and 35% N, and the highest one's 92% H.", "The structure's symmetry forbids piezoelectricity."], "on_the_method": {"known_error": "In our tests against measurements, in r²SCAN, electronic permittivities of main-group and closed-shell compounds were typically 4% too high (65 crystals), and static ones under 20 were 4% off (85, mostly measured at room temperature), but no tested crystal was molecular or hydrogen-bonded."}}, "run_times": {"this_property": ["r²SCAN+rVV10 finite-difference Γ-point phonons with their ground state (30 atoms, 72 k-points): 8.0 min on 16 vCPUs (Intel Xeon).", "r²SCAN DFPT permittivity and Born charges with their ground state (30 atoms, 72 k-points, further k-points of its own for the field's response): 18 s on 16 vCPUs (Intel Xeon).", "Together these used 2.2 vCPU-hours."]}}